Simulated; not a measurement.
{"property": "capture of carriers at a defect's level", "host": "monoclinic HfO₂", "formula": "HfO2", "space_group": "P2_1/c", "defect": "La on a site of Hf next to W on a site of Hf", "symbol": "La_Hf–W_Hf", "level": "(+1/0)", "series": ["Capture at the levels of La_Hf–W_Hf in monoclinic HfO₂", "Capture at the (+1/0) level of La_Hf in monoclinic HfO₂, alone and with a neighbouring defect", "Capture at the (+1/0) level of W_Hf in monoclinic HfO₂, alone and with a neighbouring defect"], "method": "Every value is calculated by DFT, and not measured, in our plane-wave PAW DFT code. Each is under its method's name: the screened hybrid HSE06; DD-r²SCAN, which is r²SCAN with a share of 1/ε∞ = 0.22 of unscreened exact exchange; the middle-range hybrid HISS; or plain r²SCAN, whose gap is too narrow. The cell has 144 sites, on r²SCAN's lattice, with one mean-value k-point and smooth cutoffs centred on 510 eV (HSE06 and HISS) and 540 eV (DD-r²SCAN and r²SCAN). Each charge's start came from a search of many sites, shapes and spins in r²SCAN and HSE06, on an earlier build. HSE06 relaxed those starts. To find two states that a downhill path joins, one charge's structure is then given the other charge and relaxed. Each method relaxed both states at those spins, and followed each along the line through the minima, with closed shells kept unpolarised. Lower electronic states were searched for at both minima's structures, and not at the other points. The points take a looser SCF tolerance than the default, which moved a test's energy by under 0.2 meV. Where the carrier leaves its orbital on the defect, the difference of the two curves is extended as a straight line. Levels have Kumagai and Oba's correction (Phys. Rev. B 89, 195205), and count from that method's own band edges. The ions beyond the cell are added, as a second vibration that a point charge displaces, to the relaxation energies, Huang–Rhys factors, light, barriers and cross-sections. Cross-sections follow Alkauskas, Yan and Van de Walle (Phys. Rev. B 90, 075202), on each method's anharmonic curves. All take HSE06's electron–phonon coupling with the bands within 26 meV of the edge, uncorrected for the cell's charge, and a point charge's Sommerfeld factor at HSE06's harmonic mean mass. That analysis is by our own code. There is no spin–orbit coupling, dispersion term, vibrational entropy or narrowing of the gap by vibrations.", "lab_check": {"result": "This kind missed most of the marks that were set before it was compared with measurements. Only its levels passed. The figures are HSE06's, mostly for Si, Ge and GaN, and no gate oxide or silicon nitride was checked.", "levels": "Passed in HSE06 and DD-r²SCAN, and missed in the other two. 55 of 57 were found, and missed by 0.13 eV on average (10% of the gap), and by up to 0.67. DD-r²SCAN's missed by 0.13, HISS's by 0.18 and r²SCAN's by 0.28. Differences within a host missed by 0.14 eV, which is 90% of their mean size, though those over 0.2 eV had the right sign in 93% of pairs. The only three in oxides (Ga₂O₃ and ZnO) were all about 0.4 eV too shallow (34 to 71% of their depth). HSE06's gaps of GaN and AlN are 8% too narrow, and the other hybrids' 5 to 16% too wide. Oxides' gaps may be further off.", "relaxation_energies": "Missed. 20 were too large by 0.17 eV on average (53% of the measured mean), as an offset and not a factor, and the other hybrids' were larger still. In GaN about 0.07 eV of that comes from how the measured ones are defined. Changes within a host were good to 28%, and those over 0.1 eV had the right sign in 96% of pairs. Ten phonon energies were 37% too low, largely as they leave out the ions beyond the cell.", "light": "Missed. All 16 energies were too low, by 0.45 eV on average (17%; DD-r²SCAN's missed by 12% and HISS's by 11%) and by up to 1.3 in ZnO, though changes over 0.2 eV within a host all had the right sign. Ten widths in GaN were within 11% on average, but their order was unreliable.", "cross_sections": "Missed badly. 30 of 44 got a value. The 16 that release under three times their relaxation energy were off by a median factor of 10, and by up to 10⁵. The other 14 were off by a median factor of about 6,000, and by up to 10¹⁰ or more, nearly all too low, as were all 7 at attractive centres.", "barriers": "Missed. The cross-sections' own had a value for only 11, which missed by 0.02 eV on average, or as much as their size. Of the 16 classical barriers on the curves, 8 were under 0.1 eV, and the rest were 0.12 to 2.3 eV. So a high barrier or a small cross-section here doesn't show that the real capture is slow."}, "known_error": "A random sample, of 69 levels of 25 defects, was repeated in HSE06 in a cell about twice as large, at one k-point. In gaps over 2 eV the levels moved by 0.3% of the gap on average, the relaxation energies by 1.5% of their mean and the barriers by 5% of theirs. In narrower gaps those were 1.3%, 7% and 27%, the last mostly in a few cases. Cross-sections typically moved under twofold, but at worst by over 10⁵ (in Ge). By the later, fuller set of those repeats, about one in nine distances between the minima, and one in seven Huang–Rhys factors, moved by 10% or more. Searching 26 crossings in all coordinates changed their barriers by about 20% of their mean, and lowered 5 by over 0.1 eV. In a small cell, VASP's HSE06 repeated 172 sums of the two relaxation energies to 0.3% of their mean in the wider gaps, and to 0.5% in the narrower. In one more it ended in another electronic state, and was 55% higher. A barrier that rests on an extended curve is rough. Searching 61 defects again, with three times the random moves, found a lower state at 7 of their 183 stable charges (4%).", "definitions": "Q is the mass-weighted distance along the straight line from the higher charge's minimum (x = 0) to the lower's (x = 1). A charge's relaxation energy is its energy at the other's structure above its own minimum. Its phonon energy is from the cell's curvature along Q about that minimum, and its Huang–Rhys factor counts the phonons in its relaxation. A barrier on the curves is the least classical energy at which the two states meet, with the carrier at its band's edge. Tunnelling or a crossing off the line can make a real activation energy far lower, and a repulsive centre's field adds to it. Marcus's is (released − λ)²/4λ, for the mean relaxation energy λ, where the two are within twofold. A capture is inverted if it releases more than the final charge's relaxation energy. Light's energies are vertical ones, between the level and that band's edge. They're given where they lie in the gap and both charges keep the carrier on the defect, and don't show that it glows. A width is at half height, for a Gaussian. It takes one vibration along the line for all those in the cell, and so is narrower than they would give wherever soft and stiff ones both take part. A cross-section is for direct capture by many phonons alone, into one final structure, and is the coefficient over √(3kT/m), with the density-of-states mass. It leaves out capture through excited or hydrogen-like states, other vibrations, Auger capture and light, so a real one can be far larger. The carrier is taken to be in its band, though many oxides trap holes by themselves. A host's atom between the sites, with an empty site beside it, has sometimes just swung aside by about 1 Å, with its bonds whole. A small v is a vacancy.", "notes_with_values_in_HSE06_unless_they_name_another_method": ["In this host HSE06 traps a hole with no defect, about 0.11 eV from its band's edge. So a defect binds one only by as much as its level is deeper than that."], "band_gap_eV": {"HSE06": 5.72, "DD-r²SCAN": 6.58, "HISS": 6.58, "r²SCAN": 4.59}, "level_above_valence_band_eV": {"HSE06": 3.11, "DD-r²SCAN": 3.45, "HISS": 3.47, "r²SCAN": 2.49}, "distance_between_the_minima_u½Å": {"HSE06": 1.97, "DD-r²SCAN": 2.16, "HISS": 2.09, "r²SCAN": 1.87}, "longest_move_of_an_atom_Å": {"HSE06": 0.14, "DD-r²SCAN": 0.17, "HISS": 0.16, "r²SCAN": 0.13}, "part_of_each_relaxation_energy_from_ions_beyond_the_cell_eV": 0.28, "states": [{"charge": 1, "net_spin_μB": 0, "structure_in_HSE06": "One La lies on a 7-fold site of Hf, with 7 O at 2.24 to 2.48 Å. One W lies on a 7-fold site of Hf, with 7 O at 1.83 to 2.25 Å. Those two atoms are 3.38 Å apart.", "relaxation_energy_eV": {"HSE06": 0.92, "DD-r²SCAN": 0.97, "HISS": 1.0, "r²SCAN": 0.85}, "phonon_energy_meV": {"HSE06": 38, "DD-r²SCAN": 35, "HISS": 38, "r²SCAN": 37}, "Huang_Rhys_factor": {"HSE06": 20.0, "DD-r²SCAN": 23.0, "HISS": 22.0, "r²SCAN": 19.0}}, {"charge": 0, "net_spin_μB": 1, "structure_in_HSE06": "One La lies on a 7-fold site of Hf, with 7 O at 2.24 to 2.44 Å. One W lies on a 7-fold site of Hf, with 7 O at 1.92 to 2.22 Å. Those two atoms are 3.36 Å apart.", "relaxation_energy_eV": {"HSE06": 0.95, "DD-r²SCAN": 1.01, "HISS": 1.04, "r²SCAN": 0.88}, "phonon_energy_meV": {"HSE06": 38, "DD-r²SCAN": 36, "HISS": 39, "r²SCAN": 38}, "Huang_Rhys_factor": {"HSE06": 21.0, "DD-r²SCAN": 23.0, "HISS": 23.0, "r²SCAN": 19.0}}], "electron_capture": {"reaction": "La_Hf–W_Hf(+1) + e⁻ → La_Hf–W_Hf(0)", "centre": "attractive", "energy_released_eV": {"HSE06": 2.61, "DD-r²SCAN": 3.13, "HISS": 3.11, "r²SCAN": 2.09}, "barrier_rests_on_an_extended_curve_in": "DD-r²SCAN, HISS and r²SCAN", "Marcus's_barrier_eV": {"HSE06": 0.74, "DD-r²SCAN": 1.17, "HISS": 1.06, "r²SCAN": 0.43}, "emitted_light_eV": {"HSE06": 1.65, "DD-r²SCAN": 2.13, "HISS": 2.07, "r²SCAN": 1.21}, "its_width_at_0_K_eV": {"HSE06": 0.52, "DD-r²SCAN": 0.52, "HISS": 0.54, "r²SCAN": 0.5}, "absorbed_light_that_frees_the_carrier_eV": {"HSE06": 3.53, "DD-r²SCAN": 4.1, "HISS": 4.11, "r²SCAN": 2.94}, "doubts_on_the_cross_section": "An attractive centre often captures much faster through its hydrogen-like states.", "direct_multiphonon_cross_section_at_300_K_cm²": {"HSE06": 1.9e-20, "DD-r²SCAN": 6.5e-24, "HISS": 5.7e-23, "r²SCAN": 5.9e-18}, "its_range_among_the_hybrids_in_decades": 3.5, "in_HSE06": {"coupling_eV_per_u½Å": 0.023, "coupling_taken_at": "La_Hf–W_Hf(0)", "Sommerfeld_factor_at_300_K": 10.0, "coefficient_at_300_K_cm³_per_s": 1.8e-13, "cross_section_cm²": {"150 K": 4.5e-21, "450 K": 1.3e-19}, "its_activation_energy_near_300_K_eV": 0.1}}, "hole_capture": {"reaction": "La_Hf–W_Hf(0) + h⁺ → La_Hf–W_Hf(+1)", "centre": "neutral", "energy_released_eV": {"HSE06": 3.11, "DD-r²SCAN": 3.45, "HISS": 3.47, "r²SCAN": 2.49}, "Marcus's_barrier_eV": {"HSE06": 1.26, "DD-r²SCAN": 1.53, "HISS": 1.46, "r²SCAN": 0.77}, "emitted_light_eV": {"HSE06": 2.19, "DD-r²SCAN": 2.48, "HISS": 2.47, "r²SCAN": 1.64}, "its_width_at_0_K_eV": {"HSE06": 0.51, "DD-r²SCAN": 0.51, "HISS": 0.52, "r²SCAN": 0.49}, "absorbed_light_that_frees_the_carrier_eV": {"HSE06": 4.07, "DD-r²SCAN": 4.45, "HISS": 4.51, "r²SCAN": 3.37}, "doubts_on_the_cross_section": "In HSE06 the capture releases over three times its relaxation energy, where one vibration gives far too little, and other routes usually take over. The coupling along the line is very weak, as it is where symmetry forbids it, so other vibrations, or a band just past the edge, may carry the capture.", "direct_multiphonon_cross_section_at_300_K_cm²": {"HSE06": "under 1e-24", "DD-r²SCAN": "under 1e-24", "HISS": "under 1e-24", "r²SCAN": 1.4e-23}, "in_HSE06": {"coupling_eV_per_u½Å": 0.0035, "coupling_taken_at": "La_Hf–W_Hf(+1)", "Sommerfeld_factor_at_300_K": 1.0}}, "agreement_between_methods": {"the_level_lies": {"in the gap's upper half": "HSE06, DD-r²SCAN, HISS and r²SCAN"}, "the_lower_barrier_on_the_curves_is": {"the electron's": "HSE06, DD-r²SCAN, HISS and r²SCAN"}, "the_electron's_capture_is": {"inverted": "HSE06, DD-r²SCAN, HISS and r²SCAN"}, "the_hole's_capture_is": {"inverted": "HSE06, DD-r²SCAN, HISS and r²SCAN"}, "range_of_λ_among_the_hybrids_as_percent_of_its_mean": 9}, "atoms_in_HSE06": {"orbital_that_takes_the_carrier": "By Löwdin's projections at x = 0.5 and one k-point, which can make like atoms differ, it has 66% on W1 (mostly d) and 8% on O1 (mostly p), and 1% on the half of the atoms that is furthest from the defect.", "bonds_and_near_distances_that_change_most_Å_from_+1_to_0": ["Hf2–O1 2.254 → 2.097", "Hf1–O5 2.543 → 2.388", "Hf3–O4 2.406 → 2.286", "O1–W1 1.832 → 1.932", "O5–W1 2.072 → 2.161", "O4–W1 1.999 → 2.079"], "columns": "atom | place at x = 0, in Å from the defect's middle | move to x = 1, in Å | moments at x = 0 and 1, in μB | Bader charges likewise", "nearest_atoms": ["La1 | -1.21 -0.20 -1.17 | -0.02 -0.01 0.03 | 0.00 0.01 | 2.20 2.19", "W1 | 1.21 0.20 1.17 | 0.01 -0.02 -0.03 | 0.00 0.75 | 3.21 2.87", "O1 | -0.27 -0.88 1.03 | -0.09 -0.06 0.00 | 0.00 0.05 | -1.18 -1.26", "O2 | 0.08 1.57 1.75 | -0.02 0.02 0.04 | 0.00 0.03 | -1.23 -1.28", "O3 | 0.76 0.78 -0.60 | 0.00 -0.03 -0.04 | 0.00 0.01 | -1.26 -1.27", "O4 | 1.86 -1.22 2.42 | -0.05 -0.08 0.06 | 0.00 0.03 | -1.32 -1.36", "O5 | 2.84 1.15 0.32 | 0.02 0.08 -0.11 | 0.00 0.02 | -1.33 -1.35", "O6 | 2.24 1.14 2.71 | 0.03 -0.01 -0.02 | 0.00 0.02 | -1.34 -1.35", "O7 | -0.10 -2.02 -1.83 | 0.00 0.00 -0.01 | 0.00 0.00 | -1.34 -1.34", "O8 | 2.23 -1.38 -0.07 | 0.01 -0.01 0.00 | 0.00 0.01 | -1.37 -1.38", "O9 | -2.08 1.32 -2.64 | 0.00 0.00 0.00 | 0.00 0.00 | -1.39 -1.40", "O10 | -2.85 -1.48 0.02 | -0.05 -0.01 -0.01 | 0.00 0.00 | -1.40 -1.40", "O11 | -2.48 1.37 0.17 | -0.02 0.00 0.01 | 0.00 0.00 | -1.39 -1.39", "O12 | -2.49 -1.42 -2.83 | 0.00 0.00 0.00 | 0.00 0.00 | -1.40 -1.40", "Hf1 | 1.64 2.38 -1.55 | 0.02 -0.02 0.03 | 0.00 0.01 | 2.78 2.77", "Hf2 | -1.75 -2.48 1.58 | 0.04 0.04 -0.01 | 0.00 0.01 | 2.78 2.77", "Hf3 | 0.71 -2.90 3.71 | 0.01 0.01 0.00 | 0.00 0.01 | 2.76 2.77"]}, "curves_in_HSE06": {"columns": "x | Q in u½Å | the cell's energy in eV above its own minimum, of La_Hf–W_Hf(+1) | of La_Hf–W_Hf(0). Brackets mark a point that the curve leaves out, as one charge's electrons are changing their state there or before it, and a dash one that wasn't obtained.", "points": ["-1.88 | -3.70 | 2.618 | –", "-1.41 | -2.77 | 1.414 | (3.800)", "-0.94 | -1.85 | 0.611 | 2.490", "-0.46 | -0.91 | 0.145 | 1.426", "0.00 | 0.00 | 0.000 | 0.670", "0.25 | 0.49 | 0.041 | 0.378", "0.50 | 0.98 | 0.161 | 0.169", "0.75 | 1.48 | 0.361 | 0.042", "1.45 | 2.86 | 1.348 | 0.144", "1.93 | 3.79 | 2.369 | 0.610", "2.39 | 4.70 | 3.689 | 1.416", "2.86 | 5.62 | 5.371 | 2.624"]}, "host_crystal": {"primitive_cell_Å": ["5.1136 0.0000 -0.0068", "0.0000 5.1816 0.0000", "-0.8647 0.0000 5.2237"], "supercell_matrix": [[-1, 2, -1], [1, 2, 1], [2, -1, -1]], "nearest_image_Å": 12.4, "means_over_directions_in_r²SCAN": {"optical_permittivity": 4.55, "static_permittivity": 17.6, "mean_longitudinal_optical_phonon_meV": 83}, "masses_of_one_band_and_valley_in_HSE06": {"electron": {"density_of_states": 1.6, "harmonic_mean": 1.3}, "hole": {"density_of_states": 3.1, "harmonic_mean": 2.7}}}, "run_times": ["HSE06 relaxation and search for lower electronic states in our DFT code, 3 runs (144 atoms): 30 to 54 s each on one H100.", "HSE06 in our DFT code: both charges' relaxations, the points of both curves, and the searches for lower electronic states (144 atoms): 271 s on one H100.", "HSE06 relaxation of the perfect supercell, and band edges in the primitive cell, in our DFT code (144 atoms): 19 s on one H200.", "HSE06 electron–phonon couplings with the band edges in our DFT code (144 atoms): 160 s on one H100.", "DD-r²SCAN in our DFT code: both charges' relaxations, the points of both curves, and the searches for lower electronic states (144 atoms): 336 s on one H100.", "DD-r²SCAN relaxation of the perfect supercell, and band edges in the primitive cell, in our DFT code (144 atoms): 17 s on one H200.", "HISS in our DFT code: both charges' relaxations, the points of both curves, and the searches for lower electronic states (144 atoms): 365 s on one H100.", "HISS relaxation of the perfect supercell, and band edges in the primitive cell, in our DFT code (144 atoms): 49 s on one H200.", "r²SCAN in our DFT code: both charges' relaxations, the points of both curves, and the searches for lower electronic states (144 atoms): 1,294 s on 32 vCPUs (Intel Xeon 6975P-C).", "r²SCAN relaxation of the perfect supercell, and band edges in the primitive cell, in our DFT code (144 atoms): 20 s on 32 vCPUs (AMD EPYC)."]}